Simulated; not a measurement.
{"formula": "Sr2GdCu2NbO8", "space_group": "I4/mcm", "property": "magnetic ground state among collinear orders", "method": {"name": "r²SCAN", "program": "dft", "known_error": "On compounds whose moments are Gd's in our tests, it told rightly whether a magnet has a net moment or is an antiferromagnet in 74 of 88, and gave a net moment to 14 of the 68 antiferromagnets. Its competing phases and elements may have used one too. Put on one zero, their energies agreed within 0.13 meV per atom in nine of ten, but about one magnetic run in fifty ended in another state."}, "notes": ["The moments are spins alone, and a site's is that within a sphere whose radius is about 0.4 of its atom's shortest bond."], "caution": "Some of these results are doubtful; see the notes after them.", "structure": {"cell": {"a": 5.459, "c": 23.273}, "sites": [["Sr", "8g", 0, 0.5, 0.1], ["Gd", "4b", 0, 0.5, 0.25], ["Cu", "8f", 0, 0, 0.1803], ["Nb", "4c", 0, 0, 0], ["O", "8f", 0, 0, 0.0838], ["O", "8h", 0.183, 0.683, 0], ["O", "16l", 0.2454, 0.7454, 0.3138]], "relaxed_in": "r²SCAN", "starting_structure": "a calculated one from the Open Quantum Materials Database"}, "values": {"magnetic_order": "antiferromagnetic", "kind_of_order_is_decided_in_this_method": false, "net_moment_μB_per_formula_unit": 0.0, "site_moments_μB": {"Gd": [6.88, -6.88], "Cu": [0.51, -0.51]}, "list_of_orders": [{"order": "the ground state's order (spins opposed in all of the Cu–Cu pairs at 3.24 Å, all at 3.86 Å, none at 8.41 Å and all of the Gd–Gd pairs at 3.86 Å)", "energy_meV_per_magnetic_atom": -50}, {"order": "spins opposed in all of the Cu–Cu pairs at 3.24 Å, all at 3.86 Å, none at 8.41 Å and none of the Gd–Gd pairs at 3.86 Å", "energy_meV_per_magnetic_atom": -50}, {"order": "spins opposed in none of the Cu–Cu pairs at 3.24 Å, all at 3.86 Å, all at 8.41 Å and all of the Gd–Gd pairs at 3.86 Å", "energy_meV_per_magnetic_atom": -44}, {"order": "parallel spins (0.1 μB on Cu)", "energy_meV_per_magnetic_atom": 0}]}, "ground_state": {"method": "r²SCAN", "program": "dft", "energy_above_hull_meV_per_atom": 2}, "notes_on_the_results": {"notes": ["By their coarse meshes of k-points, the list's energies can be several meV off.", "The magnetic order is undecided, since the lowest states are too close to rank with confidence. One of them has a net moment of 7.0 μB per formula unit, and the values are for another. Cu spins are opposed in all of the Cu–Cu pairs at 3.24 Å and in all at 3.86 Å. Gd spins are opposed in all of the Gd–Gd pairs at 3.86 Å and in none at 5.46 Å. The pairs of Cu spins that O bridges at over 140° are Cu–O–Cu at 3.86 Å (172°), all opposed.", "This is the lowest state found from 19 collinear starts. The list's distances and energies, per Gd or Cu atom, are from rougher runs with fewer k-points, on the structure relaxed from parallel spins. With the two compared states relaxed and with the full k-points, this state lies 51 meV per Gd or Cu atom below parallel spins. The list leaves out further states, from −44 up. In the list, the state at 0 is a metal.", "Without a U, the gap in r²SCAN of a compound with moments on an open d shell can be several times too narrow."]}}